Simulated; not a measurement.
{"formula": "AgNb3VS8", "space_group": "R3m", "property": "plasma frequency and Fermi velocity", "method": {"name": "r²SCAN+rVV10", "program": "The DFT code and BoltzTraP2 26.3.1", "known_error": "In our tests on 28 metals, its plasma frequencies missed the measured ones by 13% in the median and were mostly too high, most of all in the magnets Fe and FeSn, at 1.7 and 2.6 times the measured."}, "notes": ["BoltzTraP2 interpolated the bands from 728 irreducible k-points. The sums over the Fermi surface are at 300 K, without spin–orbit coupling. The plasma frequency is Drude's, unscreened. All electrons are taken to have one mean free path λ, which isn't calculated. Correlations that make electrons heavier are left out.", "These are the figures of the magnetic order that is given, and can change much with that order.", "The remaining notes are on the crystal's structure and ground state.", "Without a U, r²SCAN+rVV10 can turn an insulating sulfide or selenide with moments into a metal, as r²SCAN did GaV₄S₈ in our tests, though most such metals had no gap in HSE06 either.", "r²SCAN+rVV10 can give a metal moments that are too large, or that the real one lacks, and can choose the wrong order."], "caution": "Some of these results are doubtful; see the notes after them.", "structure": {"cell": {"a": 3.32, "c": 75.868}, "sites": [["Ag", "3a", 0, 0, 0], ["Nb", "3a", 0, 0, 0.0457], ["Nb", "3a", 0, 0, 0.5357], ["Nb", "3a", 0, 0, 0.6143], ["V", "3a", 0, 0, 0.1227], ["S", "3a", 0, 0, 0.1817], ["S", "3a", 0, 0, 0.223], ["S", "3a", 0, 0, 0.4371], ["S", "3a", 0, 0, 0.4751], ["S", "3a", 0, 0, 0.6913], ["S", "3a", 0, 0, 0.7325], ["S", "3a", 0, 0, 0.9275], ["S", "3a", 0, 0, 0.9683]], "relaxed_in": "r²SCAN+rVV10", "starting_structure": "a calculated one, made by putting other elements into a structure from the Materials Project or the Crystallography Open Database and relaxing it with the learned potential PET-OMat"}, "values": {"plasma_frequency_eV": 1.95, "rms_fermi_velocity_1e5_m_per_s": 2.63, "resistivity_times_mean_free_path_1e-16_ohm_m2": 39.9, "lowest_plasma_frequency_eV": 0.15, "highest_plasma_frequency_eV": 2.38, "resistivity_times_mean_free_path_along_best_axis_1e-16_ohm_m2": 26.7, "resistivity_times_mean_free_path_along_worst_axis_1e-16_ohm_m2": null, "spin_polarisation_of_current_percent": 0}, "ground_state": {"method": "r²SCAN+rVV10", "program": "dft", "energy_above_hull_meV_per_atom": 46, "magnetic_order": "ferromagnetic", "kind_of_order_is_decided_in_this_method": false}, "notes_on_the_results": {"notes": ["The plasma frequency is 2.38 eV in the ab plane and 0.15 along c, with a root mean square of 1.95.", "The resistivity times λ is 26.7 × 10⁻¹⁶ Ω m² in the ab plane and 8300 along c, with a harmonic mean of 39.9. A product of over 999 isn't given as a value, since it is only rough, and the k-mesh's noise can make it far too low.", "The mean plasma frequency is 1.37 eV for the majority spin and 1.38 eV for the minority spin, which add in squares. In these sums the two spins have 0.13 and 0.26 states per eV and atom, with root-mean-square velocities of 3.20 and 2.28 × 10⁵ m/s. With one relaxation time, the current's spin polarisation is 0%.", "A plasma frequency under 0.2 eV may be mostly the k-mesh's noise.", "The remaining notes are on the crystal's structure and ground state.", "The crystal's relaxation moved far from the starting structure.", "The magnetic order is undecided, since the lowest states are too close to rank with confidence.", "The Nb and V ions lie on a symmetry axis and, by a rough count from the net moment, may have their d level partly filled. Uniform strains that split it led to no clearly lower state, but no run started from a Jahn–Teller distortion that alternates from ion to ion. So r²SCAN+rVV10 could have missed a gap that needs such a distortion, or an order of the orbitals or charges."]}, "run_times": {"this_property": ["r²SCAN+rVV10 single point with band energies, 8 runs (13 atoms, 512 k-points, spin-polarised): from 25 s (bands at 44 k-points) to 75 s (bands at 320 k-points) on 16 vCPUs (AMD EPYC), summing to 7.5 min.", "BoltzTraP2, band interpolation and Boltzmann transport, 4 runs (13 atoms, 9 bands): from 4 s (44 irreducible k-points) to 6 s (728 irreducible k-points) on 4 vCPUs (AMD EPYC), summing to 18 s.", "Together these used 2.0 vCPU-hours."]}}